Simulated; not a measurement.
{"step": "CH3CH(CH3)OH* → CH3CH(CH2)OH* + H*", "covered_by": "tmm*, 3 in the cell, or 2.9 a nm²", "abbreviations": {"tmm": "trimethylenemethane, C4H6"}, "face": "Ru(0001)", "about": "Part of a network of reactions for the thermal atomic layer deposition of Ru on itself. The slab was cut from the crystal at rev-vdW-DF2's lattice (a = 2.711, c = 4.276 Å), and is 6.4 Å thick, with its lowest 50% of atoms held. In rev-vdW-DF2's tests of this slab with Cl, CO and an adatom, a finer k-mesh than the energies' moved an energy of adsorption by up to 0.01 eV (0.5%), a wider cell (where the site was the same) by 0.01 eV (0.6%), and more held layers by 0.07 eV (3.3%), where the percentages are of those energies' mean size.", "method": "Plane-wave PAW DFT in our DFT code. rev-vdW-DF2 made the structures and vibrations, from starts that learned potentials proposed, and r²SCAN+rVV10, optB88-vdW and RPBE are single points on those structures. optB88-vdW is close kin to rev-vdW-DF2, so their agreement shows little. RPBE has no dispersion, so it binds large fragments too weakly, to the slab and to each other. A star marks what is adsorbed. Energies are electronic, with no zero-point energy unless they say so. PET-MAD ran with D3 dispersion. The slab is Ru64, with its lowest 32 atoms held, in a cell of 1.02 nm² by 25 Å, with a dipole correction. Its k-mesh is 2×2 shifted for structures and 3×3 shifted for energies, which are extrapolated from a Gaussian smearing of 0.2 eV. Each energy had a search for lower electronic states. rev-vdW-DF2's also tested for a magnet, and the other methods have spin only where it found one. In a bond or a structure the slab's atoms are marked (s) and the layer's (l), and z is from the slab's highest atom under the layer alone. Atoms count as bonded within 1.22 times the sum of their covalent radii plus 0.1 Å, and hollows of different stacking aren't told apart. Wavenumbers are with the slab held still, so by the reduced mass the stretch of a bond to one of its atoms is too low, by up to about half where that atom is much the lighter. The layer is held still too, so the stretch of a heavy atom's bond to one of its light atoms can be several times too low. The layer's copies are spectators, and whatever the equation names is added to them. Every structure has that same count, which stay whole on the slab but are arranged anew, and its energy is taken against the layer alone, as its own search arranged it, which needn't be the lowest way. What is added can squeeze the spectators into the rest of a small cell, which can cost more than on a wide face at this coverage. Only a metal atom that is added, bare or in a complex, may bond to spectators, and not if one of its ligands is their like. Any other bond to one counts as another species, and so as another step. Whether such a layer would form, or last at a process's temperature, isn't tested here. Each reactant and product is at its lowest found, in a cell of its own with the whole layer.", "the_layer_alone_in_rev-vdW-DF2": {"copies_by_their_bonds": {"C to 1 Ru (×3)": 2, "C to 1 Ru (×4)": 1}}, "search": "The learned potential PET-MAD began 18 scans and 40 guesses with the bonds half made, tried tops in 112 further arrangements of the spectators, and refined the lowest. DFT tried 3 of its lowest paths, and a lower one may exist. Moves between sites, of the spectators too, are taken to be faster than the step.", "known_errors": ["Against 15 barriers of small molecules on Ru, Rh, Ir and NiAl, derived from measurements (three are those of functionals that match molecular beams, one of them RPBE), the mean absolute error was 0.41 eV (46% of the mean size) in rev-vdW-DF2, 0.50 (55%) in r²SCAN+rVV10, 0.35 (39%) in optB88-vdW and 0.16 (18%) in RPBE. On average rev-vdW-DF2 put the 7 from the gas 0.56 eV (77%) too low, the 5 splittings on the surface 0.29 eV (31%) too low and the 3 recombinations 0.28 eV (22%) too high. In rev-vdW-DF2, 29 differences between them of over 0.2 eV (0.87 on average) were 58% off, and 86% had the right sign. So rev-vdW-DF2 missed our pass mark (0.2 eV and 25%, with differences under 50% off and 85% right in sign). RPBE met it. Trends between faces are barely tested. No measured case had a halogen, a precursor or a large ligand, or was on Mo or a silicide.", "That check is of clean faces. Among spectators only two values were checked, water's binding among O on Ru and CO's barrier to burning among O on Rh (with 0.44 of a layer, against the measured 0.5), and the mean absolute error was 0.18 eV (20% of the mean size) in rev-vdW-DF2, 0.33 (37%) in r²SCAN+rVV10, 0.18 (21%) in optB88-vdW and 0.27 (30%) in RPBE. These are too few for a pass.", "A lower arrangement may exist. A fragment that is no step's reactant has seldom had such a start.", "Of 161 random states and tops on covered faces, a search twice as long from another seed found one lower by over 0.1 eV for 29 (18%), by 1.12 eV at most, and only a higher one for 25. It found one for 1 of the 2 that had none.", "In 14 random cases with no spin in the narrower cells, VASP's r²SCAN+rVV10 gave the saddles' heights over their two ends within 0.008 eV of this program's on average (1.0% of their mean size), and 0.04 eV at worst."], "outcome": "The top is a saddle that was converged on DFT's forces, with a negative curvature along its mode. DFT relaxations from its two sides gave the structures before and after it. Those could stop at 0.05 eV/Å, so either may be a shelf and no true minimum.", "top_above_the_reactants_eV": {"covered": {"rev-vdW-DF2": 1.26, "r²SCAN+rVV10": 1.05, "optB88-vdW": 1.48, "RPBE": 2.75, "range": "1.70 eV, 104% of their mean size (0.43 eV without RPBE)"}, "clean": {"rev-vdW-DF2": 0.6, "r²SCAN+rVV10": 0.57, "optB88-vdW": 0.71, "RPBE": 0.86}}, "top_above_the_free_molecule_eV": {"covered": {"rev-vdW-DF2": 0.92, "r²SCAN+rVV10": 0.65, "optB88-vdW": 1.02, "RPBE": 2.86, "range": "2.21 eV, 162% of their mean size (0.37 eV without RPBE)", "signs": "agree"}, "clean": {"rev-vdW-DF2": -0.31, "r²SCAN+rVV10": -0.54, "optB88-vdW": -0.25, "RPBE": 0.84}}, "rise_of_the_top_from_the_clean_face_eV": {"rev-vdW-DF2": 1.23, "r²SCAN+rVV10": 1.19, "optB88-vdW": 1.28, "RPBE": 2.02, "range": "0.83 eV, 58% of their mean size (0.09 eV without RPBE)", "signs": "agree"}, "rates": {"about": "By transition-state theory, at kT/h over the highest in free energy of the top and the two sides, with no tunnelling, diffusion or count of equivalent paths. Where two fragments meet, a constant is per site, and is to be multiplied by both coverages. The adsorbate's atoms vibrate harmonically on a rigid slab, with imaginary modes and those under 50 cm⁻¹ raised to that, which understates the entropy of what is loosely bound. They leave out the layer's own vibrations and the entropy of its arrangements. The products apart have no energy here, so no rise to them is counted.", "°C": [200, 300, 400], "forward": {"rev-vdW-DF2_zero_point_change_to_the_top_eV": -0.14, "rev-vdW-DF2_prefactor_over_the_top_at_300_°C_per_s": "2.9e+10", "log10_rate_constant_per_s": {"rev-vdW-DF2": [-1.5, 0.6, 2.0], "r²SCAN+rVV10": [0.7, 2.4, 3.6], "optB88-vdW": [-3.9, -1.4, 0.4], "RPBE": [-17.4, -12.6, -9.1], "range": [18.1, 15.0, 12.7], "range_without_RPBE": [4.6, 3.8, 3.2]}}, "from_the_gas": {"about": "Of an ideal gas that is trapped at every collision, and then either leaves or takes this step, on 15 sites a nm². It assumes a free way to where the path begins, which may be a ready hole in the layer, so the real chance may be orders of magnitude lower.", "collisions_per_site_and_s_at_10_Pa": [10000.0, 9500.0, 8700.0], "log10_chance_per_collision_if_the_way_in_is_free": {"rev-vdW-DF2": [-14.1, -12.4, -11.2], "r²SCAN+rVV10": [-11.2, -10.0, -9.2], "optB88-vdW": [-15.2, -13.3, -12.0], "RPBE": [-34.7, -29.5, -25.7], "range": [23.5, 19.5, 16.5], "range_without_RPBE": [4.0, 3.3, 2.8]}}}, "in_rev-vdW-DF2": {"apart": {"CH3CH(CH3)OH*": "it lies clear of the slab", "H*": "H to 3 Ru"}, "along_the_path": {"before": {"eV_against_the_top_on_the_structures_mesh": -0.8, "parting_C7–H8_Å": 1.11, "bonded": "O to 1 Ru"}, "top": {"eV_against_the_top_on_the_structures_mesh": 0.0, "parting_C7–H8_Å": 1.51, "bonded": "C to 1 Ru; H to 1 Ru; O to 1 Ru"}, "after": {"eV_against_the_top_on_the_structures_mesh": -0.41, "parting_C7–H8_Å": 2.21, "bonded": "C to 1 Ru; H to 3 Ru; O to 1 Ru"}}, "at_the_top": {"bonds_to_the_slab_Å": {"C7–Ru(s)": [2.33], "H8–Ru(s)": [1.72], "O11–Ru(s)": [2.21]}, "own_bonds_Å": {"C1–C5": 1.52, "C5–C7": 1.5, "C5–O11": 1.45}, "bader_charge_e": -0.16, "bader_charges_e": {"C1": 0.02, "C5": 0.45, "C7": -0.16, "O11": -1.07}, "work_function_eV": {"the_layer_alone": 4.04, "with_it": 3.61}, "wavenumbers_cm-1": "942i 52 118 144 205 232 240 266 412 454 462 552 568 719 832 916 971 1028 1071 1113 1144 1223 1283 1340 1353 1393 1435 1439 1691 2799 2931 2986 2999 3017 3065 3470", "to_the_nearest_spectators_Å": ["H12–H(l) 1.51", "H9–H(l) 1.84", "H10–H(l) 1.89"], "structure_Å": "C1 0.00 0.00 4.28; H2 -0.24 -0.96 4.75; H3 -0.79 0.72 4.54; H4 0.96 0.36 4.68; C5 0.09 -0.17 2.77; H6 -0.89 -0.53 2.37; C7 1.19 -1.09 2.32; H8 0.65 -1.99 1.23; H9 1.17 -2.00 2.94; H10 2.16 -0.62 2.50; O11 0.37 1.11 2.15; H12 -0.37 1.73 2.32; Ru(s) 1.53 -1.17 0.02; Ru(s) 0.22 1.17 -0.06; H(l) -0.53 3.16 2.78; H(l) 0.28 -3.59 2.74; H(l) 3.75 0.39 2.34"}}, "notes": ["CH3CH(CH3)OH* is bound differently on the clean face (O to 1 Ru), so the two faces' values are of unlike states.", "In RPBE the reactant lies above the free molecule at this structure, so barriers and rates from that state mean little there."], "run_times": ["a search for a fragment's layers with the learned potential PET-MAD (124 atoms): 1,843 s on 16 vCPUs (AMD EPYC).", "anneals by molecular dynamics, and relaxations with a learned potential, and not DFT (94 atoms): 102 s on one shared H100.", "relaxations with a learned potential, and not DFT (94 atoms): 1 s on one shared H100.", "rev-vdW-DF2 relaxation of a slab in our DFT code, 4 runs (94 atoms): 94 to 155 s each on 16 vCPUs (AMD EPYC).", "rev-vdW-DF2 single point on a slab in our DFT code, with a search for lower electronic states, 3 runs (94 to 106 atoms): 31 to 299 s each on 16 vCPUs (AMD EPYC).", "a search for a fragment's poses with the learned potential PET-MAD (76 atoms): 499 s on 16 vCPUs (AMD EPYC).", "a search for a step's saddles with the learned potential PET-MAD, 2 runs (76 to 106 atoms): 491 to 2,168 s each on 16 vCPUs (AMD EPYC).", "a search for a fragment's poses among spectators with the learned potential PET-MAD (106 atoms): 538 s on 16 vCPUs (Intel Xeon).", "rev-vdW-DF2 search for a saddle and its ends in our DFT code, with the learned potential PET-MAD choosing the steps (106 atoms): 1,345 s on 16 vCPUs (Intel Xeon).", "r²SCAN+rVV10 single point on a slab in our DFT code, with a search for lower electronic states, 2 runs (94 to 106 atoms): 135 to 149 s each on 16 vCPUs (AMD EPYC).", "optB88-vdW single point on a slab in our DFT code, with a search for lower electronic states, 2 runs (94 to 106 atoms): 70 to 86 s each on 16 vCPUs (AMD EPYC, Intel Xeon).", "RPBE single point on a slab in our DFT code, with a search for lower electronic states, 2 runs (94 to 106 atoms): 39 to 73 s each on 16 vCPUs (AMD EPYC, Intel Xeon).", "rev-vdW-DF2 force constants of an adsorbate by finite differences in our DFT code, 2 runs (106 atoms): 556 to 950 s each on 16 vCPUs (AMD EPYC, Intel Xeon)."]}